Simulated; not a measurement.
{"formula": "GeNb2Te4", "space_group": "P2_1/c", "property": "point defect", "of": {"defect": "Br on Te's site", "site": ["Te", "4e", 0.3733, 0.7387, 0.1185]}, "method": {"name": "r²SCAN+rVV10 supercell at one k-point, searched from several starting structures in PBEsol, corrected for its size, and set against HSE06's band edges", "program": "VASP 6.6.1, with our DFT code for the band edges and the permittivity, and pydefect 0.10.1 for the correction", "known_error": "Twenty donors' levels were 0.15 eV from measured ones on average, but the seven deeper than 0.1 eV were 0.4 off and the worst 1.4; formation energies were 0.5 eV off for Schottky and Frenkel pairs, nearly all in halides, and a like calculation of neutral oxygen vacancies was 0.8 eV off; those tests had no host whose gap r²SCAN closes."}, "notes": ["Br₂ is taken as no richer than at 1000 K and 1 bar, and all else is at 0 K.", "Only the nearest neighbours are listed, so longer bonds may be left out."], "caution": "Some of these results are doubtful; see the notes after them.", "values": {"host_band_gap_eV": 0.24, "stable_charges": [1, 0], "transition_levels": [{"charges": "+1/0", "above_valence_band_eV": 0.13, "below_conduction_band_eV": 0.11}], "formation_energy_with_fermi_level_at_valence_band_top_eV": {"+1": 0.93, "0": 1.06}, "formation_energy_with_fermi_level_in_mid_gap_eV": 1.05, "growth_for_these_energies": {"favours_the_defect": "most", "chemical_potentials_from_elements_at_0_K_eV": {"Br": -1.17, "Te": -0.41}, "in_equilibrium_with": ["solid NbGe₂ from the Materials Project", "solid Nb₃TeBr₇ (structure by analogy)"]}, "unpaired_electrons": {"+1": 0, "0": 1}}, "structure": {"cell": {"a": 6.483, "b": 7.947, "c": 15.053, "beta": 107.4}, "sites": [["Ge", "4e", 0.25, 0.1253, 0.2495], ["Nb", "4e", 0.144, 0.715, 0.7499], ["Nb", "4e", 0.3558, 0.0344, 0.7503], ["Te", "4e", 0.0564, 0.011, 0.3813], ["Te", "4e", 0.1266, 0.5112, 0.3819], ["Te", "4e", 0.3733, 0.7387, 0.1185], ["Te", "4e", 0.4447, 0.241, 0.1182]], "relaxed_in": "r²SCAN+rVV10", "starting_structure": "a calculated one from the Materials Project"}, "ground_state": {"method": "r²SCAN+rVV10", "program": "our DFT code", "energy_above_hull_meV_per_atom": 0, "magnetic_order": "none"}, "notes_on_the_results": {"notes": ["Charges from +1 to −1 were calculated, in a supercell of 56 atoms whose images lie 10.3 Å apart. There, at one mean-value k-point, away from Γ, VASP relaxed twelve defect structures with PBEsol, and then, with r²SCAN+rVV10, the best at each charge that the defect held. A relaxation stops, often at its first step in the second functional, once it is predicted to gain under 4 meV more in the first or 8 meV in the second, and that gain is counted. One that runs out of steps may have up to 50 meV left. The size correction (after Kumagai and Oba) uses a static permittivity of 10 to 24 by axis, from our DFT code's perturbation theory with r²SCAN. That functional gives this crystal a direct gap of only 0.33 eV, so the permittivity is a rough one, from a coarse k-mesh that avoids the points of high symmetry. Of three sites it is on the one that is lowest at a charge of +1, by 0.00 and 0.01 eV in PBEsol. Its other charges were started only there, and on another site its levels may differ. Of the four sites that Te has, only three were calculated.", "Aligned by the mean electrostatic potential, HSE06's valence-band top lies 0.07 eV below r²SCAN+rVV10's, and its conduction-band bottom 0.06 eV above r²SCAN+rVV10's, whose gap is 0.10 eV with the supercell's settings. Spin–orbit coupling is left out, and may narrow that gap by up to a few tenths of an eV. Unless it is said below, a deep level stays put while those edges move, so its depth changes by that edge's shift.", "At a charge of 0 the electron has a wide orbital made of the band's own states, so that electron's energy is counted from the conduction-band bottom, and moves with it from r²SCAN to HSE06.", "At a charge of +1, it has 3 Nb at 2.69 to 2.86 Å, 1 Ge at 2.88 Å and 1 Te at 3.26 Å, where Te had 1 Ge at 2.80 Å, 3 Nb at 2.83 to 2.97 Å and 1 Te at 3.32 Å. At a charge of 0, with one unpaired electron and 52% of the atoms' spin on five Nb, it has 3 Nb at 2.69 to 2.87 Å, 1 Ge at 2.89 Å and 1 Te at 3.26 Å, where Te had 1 Ge at 2.80 Å, 3 Nb at 2.83 to 2.97 Å and 1 Te at 3.32 Å.", "At a charge of −1 the extra electrons spread widely from each of the search's usual starting structures that settled in PBEsol, whose conduction band lies too low. So four distorted starting structures were relaxed again at a k-point where that band lies 0.36 eV higher. The lowest structure that kept those electrons localised wasn't the best at that charge back at the usual k-point. A DX centre isn't ruled out.", "With the Fermi level at the valence-band top, the formation energy is 1.40 eV at a charge of −1. By these runs that charge is never stable, and in a larger cell the defect may not keep it.", "The remaining notes are on the crystal's structure and ground state.", "The ground state's band edges weren't searched for again with spin–orbit coupling, so its gap with that may be too wide.", "In r²SCAN+rVV10, a gap as narrow as this crystal's is often half the real one, or less."]}, "run_times": {"this_property": ["Our DFT code, r²SCAN single point, 2 runs (28 atoms): 11 s (18 k-points) and 24 s (60 k-points) on 16 vCPUs.", "Our DFT code, r²SCAN single point with band energies, 2 runs (28 atoms, 36 k-points): 84 s (bands at 14 k-points) and 2.0 min (bands at 92 k-points) on 4 vCPUs (Intel Xeon).", "Our DFT code, HSE06 single point with band energies, 2 runs (28 atoms, 16 k-points): 5.4 min (bands at 1 k-point) and 6.4 min (bands at 5 k-points) on 32 vCPUs (AMD EPYC).", "Our DFT code, HSE06 single point (28 atoms, 16 k-points): 6.3 min on 32 vCPUs (AMD EPYC).", "Our DFT code, r²SCAN single point with band energies (28 atoms, 30 k-points, bands at 4 k-points): 15 s on 16 vCPUs (AMD EPYC).", "Our DFT code, r²SCAN DFPT permittivity and Born charges with their ground state (28 atoms, 18 k-points): 22 min on 16 vCPUs (AMD EPYC).", "Our DFT code, r²SCAN DFPT Γ-point phonons with their ground state (28 atoms, 18 k-points): 3.6 h on 16 vCPUs (AMD EPYC).", "pydefect, finite-size charge corrections, 13 runs: 2 to 3 s each on 4 vCPUs (AMD EPYC), summing to 34 s.", "Its runs, timed or not, include those on the perfect crystal, and any on an element, but not those behind its hull of competing phases."]}}